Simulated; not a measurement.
{"material": "amorphous SiO₂/largely crystalline HfO₂ with an oxide layer of 75% Y and 25% La", "family": "dipole layers between amorphous silica and largely crystalline hafnia", "design": {"dopant": "Y", "codopant": "La", "share": 25}, "added_cations_1e14_per_cm2": {"La": 1.81, "Y": 5.44}, "method": "Learned potentials made this structure. NEP89 quenched the two films, and PET-MAD relaxed them, and then, with every mass set to 25 u, melted the middle of the stack at 5000 K, held it at 3200 K for 4.5 ps, cooled it to 1400 K in 9 ps and then to 100 K, and relaxed it. r²SCAN at 500 eV (PAW, Γ point, dipole correction) then relaxed it for up to 12 steps, towards 0.12 eV/Å. Atoms tagged 0 stayed where the potentials put them, and those tagged 2 moved as one body. The undoped stacks' and crystalline oxides' values were calculated beforehand in the DFT code, with the same PAW files. A threshold shift is the vacuum step of a blank, which is the same stack with a layer of HfO₂, less this stack's.", "check_against_measurements": "This method missed its check: for six elements, differences between mean shifts were 0.32 V off, where 0.25 was allowed and predicting no change gives 0.44. That supports a large change's direction, and not its size. The other quantities are unchecked. Measured with Y alone, in other stacks: −0.14 V for 0.1 nm of its oxide, and −0.22 V for 0.7 nm (Zheng et al., IEEE Transactions on Electron Devices, 2022).", "limits": "There is no silicon channel, gate metal or fixed charge, and the layer was put at the interface by hand. The potentials have no explicit long-range electrostatics. PET-MAD's energies favour large dipoles more than r²SCAN's do, so it probably exaggerates differences between layers. The slab's free faces can set its gap. The melt's height is fixed by an assumed volume for each oxide, which the added thickness mostly repeats.", "note": "This is one small glass. Its step scatters from glass to glass by 0.6 to 1.2 V, depending on the layer, so only the mean of many is a prediction. A state's shares are as the DFT code divides it among the atoms, and another division would give other shares.", "zero_of_the_shifts": "The blank only adds HfO₂ to HfO₂, which should shift nothing, yet its vacuum step lies 0.26 ± 0.05 V from that of the stack with no layer, for an unknown cause. So the zero of these shifts is unsure by about that much, and those from the blank were mostly more negative than the measured ones.", "threshold_shift_of_all_cells_V": {"mean": -0.357, "standard_error": 0.072, "cells": 128, "mean_from_the_stack_with_no_layer": -0.092}, "r2SCAN": {"vacuum_step_hafnia_less_silica_eV": -0.201, "slab_gap_eV": 4.015, "highest_filled_state_shares": {"O": 0.95, "Si": 0.0, "Hf": 0.04, "Y": 0.0, "La": 0.0}, "lowest_empty_state_shares": {"O": 0.52, "Si": 0.05, "Hf": 0.16, "Y": 0.14, "La": 0.14}, "threshold_shift_V": -1.621, "largest_force_left_eV_per_angstrom": 0.099, "dopants": {"La": {"effective_coordination_number": 4.26, "oxygen_bond_angstrom": 2.4, "share_of_its_oxygens_on_Si": 0.33, "share_of_its_oxygens_on_Hf": 0.78}, "Y": {"effective_coordination_number": 5.02, "oxygen_bond_angstrom": 2.224, "share_of_its_oxygens_on_Si": 0.46, "share_of_its_oxygens_on_Hf": 0.54}}, "Si_O_Si_bridges": 41, "oxygens_on_one_Si": 14, "O_O_bonds": 0}, "structure_from_the_learned_potentials": {"cell_angstrom": [10.5, 10.5, 29.0], "elements": "O O Si O O O O O O Si Si Si Si O O Si O Si O O O Si Si O O Si O O Si O O O O Si O Si Si O O Si O O O O O O O O Si O O O Si O O O O Si Si Si Si O Si Si O O O O O Si O O Hf O O Hf O Hf Hf O O O Hf Hf O O Hf O Hf O Hf O O O Hf O Hf O O O O O Hf O O O O O O O O O O O O O O O O Hf O O Hf Hf O O O Hf O O Hf Hf O O O Hf O O Hf Hf O Hf Hf Hf O O O O Y O O Y O Y La O O O Y Y O La Y O", "tags": "11001001010010001110111011101010100111100110100101100101011000010011101021212121212121112222221211111221222211121111211111121122221122221221212211111111111111111111", "positions_angstrom": [[1.677, 1.91, 12.859], [4.576, 8.593, 9.899], [0.344, 5.976, 6.172], [9.718, 9.804, 5.361], [2.975, 2.012, 8.584], [4.152, 6.838, 7.859], [7.251, 0.693, 5.245], [9.881, 3.048, 12.353], [0.529, 8.757, 7.48], [8.481, 2.451, 11.643], [0.458, 9.596, 8.852], [3.5, 6.407, 6.432], [4.728, 8.867, 11.507], [6.832, 5.11, 6.722], [0.654, 3.058, 7.904], [5.507, 4.121, 6.591], [7.1, 10.212, 9.725], [8.466, 10.122, 10.598], [7.965, 5.682, 9.098], [6.113, 8.684, 7.865], [1.105, 2.488, 10.389], [4.25, 2.854, 9.204], [7.474, 5.118, 10.51], [4.323, 5.068, 5.976], [8.275, 9.351, 12.008], [1.712, 8.77, 11.499], [4.819, 4.117, 12.463], [5.189, 3.599, 8.099], [1.381, 2.019, 8.857], [5.562, 2.706, 5.719], [5.871, 5.455, 10.629], [8.28, 10.356, 7.449], [5.036, 2.041, 10.31], [6.818, 10.139, 8.132], [4.544, 0.043, 5.329], [1.28, 0.467, 13.593], [4.397, 4.905, 11.122], [5.34, 10.258, 12.109], [9.604, 9.327, 9.735], [5.759, 1.071, 5.882], [3.595, 9.379, 7.48], [3.192, 8.864, 12.035], [3.563, 4.142, 9.987], [9.48, 6.137, 7.102], [2.433, 0.078, 14.667], [8.721, 3.647, 7.453], [3.735, 7.748, 5.47], [1.598, 9.09, 9.919], [0.486, 8.895, 5.846], [7.865, 3.546, 10.615], [8.122, 5.842, 11.813], [1.92, 6.02, 6.65], [4.563, 8.34, 8.284], [7.464, 2.158, 12.835], [1.916, 9.595, 5.401], [5.544, 7.782, 12.376], [0.292, 7.362, 5.276], [2.093, 6.015, 12.502], [7.472, 1.09, 16.587], [8.717, 0.44, 5.977], [3.476, 9.358, 5.851], [0.119, 4.393, 5.694], [10.071, 3.192, 6.688], [0.974, 3.023, 11.884], [9.642, 1.796, 5.976], [0.574, 0.648, 8.476], [1.099, 7.243, 11.86], [0.903, 9.826, 12.438], [1.312, 4.013, 15.096], [8.234, 5.179, 7.59], [8.971, 1.148, 10.836], [5.866, 0.78, 7.478], [6.486, 5.922, 22.228], [2.252, 6.269, 14.073], [4.737, 7.035, 21.937], [8.246, 4.475, 17.208], [6.484, 4.549, 23.7], [5.265, 3.435, 16.186], [1.238, 3.258, 23.328], [7.591, 7.47, 14.043], [2.987, 4.549, 23.699], [6.264, 0.554, 19.95], [8.237, 8.508, 23.324], [4.1, 0.321, 15.824], [1.239, 9.764, 21.741], [9.452, 8.602, 19.208], [4.927, 5.04, 19.346], [1.429, 2.942, 18.94], [2.985, 5.922, 22.226], [2.986, 9.799, 23.7], [9.987, 0.675, 22.224], [9.986, 4.552, 23.701], [2.987, 2.108, 23.755], [6.487, 7.358, 23.753], [10.316, 1.78, 18.495], [1.238, 4.513, 21.744], [0.732, 6.007, 15.567], [6.86, 8.46, 19.594], [6.288, 4.279, 17.743], [9.238, 3.501, 18.578], [3.1, 0.456, 20.05], [8.235, 4.513, 21.745], [8.237, 3.258, 23.328], [1.643, 7.615, 16.522], [9.987, 2.11, 23.752], [2.986, 7.358, 23.75], [4.737, 1.787, 21.938], [9.987, 7.361, 23.752], [6.599, 5.806, 20.136], [10.05, 5.972, 20.106], [4.326, 9.774, 17.87], [8.235, 9.763, 21.74], [3.428, 1.861, 17.076], [9.903, 0.592, 20.124], [4.791, 6.935, 18.404], [0.754, 10.481, 17.83], [8.236, 7.038, 21.936], [2.968, 5.457, 20.0], [8.368, 6.367, 17.711], [8.089, 10.077, 19.644], [7.91, 2.588, 16.055], [1.13, 5.157, 17.54], [2.003, 3.374, 16.868], [6.486, 0.672, 22.227], [2.89, 8.121, 19.881], [3.717, 4.574, 16.721], [9.986, 9.801, 23.694], [1.238, 8.508, 23.324], [4.736, 9.76, 21.743], [1.238, 1.79, 21.937], [8.279, 6.927, 19.537], [1.147, 4.848, 19.556], [4.738, 4.511, 21.742], [6.487, 2.108, 23.754], [6.487, 9.799, 23.699], [4.737, 8.506, 23.326], [10.391, 0.627, 14.388], [8.236, 1.789, 21.936], [2.986, 0.673, 22.228], [4.665, 8.68, 19.546], [1.236, 7.038, 21.935], [4.532, 1.257, 18.948], [9.986, 5.924, 22.228], [4.738, 3.257, 23.326], [1.43, 4.555, 12.135], [4.881, 1.806, 14.71], [10.267, 7.513, 14.639], [8.441, 0.678, 17.877], [9.28, 7.525, 12.734], [3.447, 6.134, 11.619], [7.744, 10.423, 15.514], [6.313, 5.928, 13.244], [0.298, 2.223, 16.604], [9.852, 2.851, 14.779], [3.858, 7.203, 16.352], [4.92, 9.107, 15.211], [5.921, 1.321, 17.073], [9.404, 4.888, 15.575], [6.65, 9.356, 13.799], [1.225, 9.346, 19.6], [5.953, 4.826, 15.049], [10.259, 9.4, 16.129], [5.31, 1.955, 12.44], [4.505, 3.13, 19.274]]}, "structure_after_r2SCAN": {"cell_angstrom": [10.5, 10.5, 29.0], "elements": "O O Si O O O O O O Si Si Si Si O O Si O Si O O O Si Si O O Si O O Si O O O O Si O Si Si O O Si O O O O O O O O Si O O O Si O O O O Si Si Si Si O Si Si O O O O O Si O O Hf O O Hf O Hf Hf O O O Hf Hf O O Hf O Hf O Hf O O O Hf O Hf O O O O O Hf O O O O O O O O O O O O O O O O Hf O O Hf Hf O O O Hf O O Hf Hf O O O Hf O O Hf Hf O Hf Hf Hf O O O O Y O O Y O Y La O O O Y Y O La Y O", "tags": "11001001010010001110111011101010100111100110100101100101011000010011101021212121212121112222221211111221222211121111211111121122221122221221212211111111111111111111", "positions_angstrom": [[1.596, 1.891, 12.789], [4.528, 8.568, 9.885], [0.344, 5.976, 6.172], [9.718, 9.804, 5.361], [2.976, 1.992, 8.514], [4.152, 6.838, 7.859], [7.251, 0.693, 5.245], [9.812, 3.118, 12.194], [0.529, 8.757, 7.48], [8.434, 2.483, 11.517], [0.458, 9.596, 8.852], [3.5, 6.407, 6.432], [4.644, 8.799, 11.493], [6.832, 5.11, 6.722], [0.654, 3.058, 7.904], [5.507, 4.121, 6.591], [7.073, 10.228, 9.713], [8.44, 10.128, 10.578], [7.942, 5.702, 9.083], [6.113, 8.684, 7.865], [1.123, 2.47, 10.353], [4.223, 2.842, 9.176], [7.356, 5.067, 10.436], [4.323, 5.068, 5.976], [8.164, 9.363, 11.963], [1.649, 8.734, 11.438], [4.777, 4.09, 12.425], [5.189, 3.599, 8.099], [1.392, 2.01, 8.835], [5.562, 2.706, 5.719], [5.765, 5.406, 10.505], [8.28, 10.356, 7.449], [4.999, 2.017, 10.274], [6.818, 10.139, 8.132], [4.544, 0.043, 5.329], [1.035, 0.476, 13.427], [4.323, 4.884, 11.093], [5.259, 10.199, 12.065], [9.595, 9.32, 9.736], [5.759, 1.071, 5.882], [3.595, 9.379, 7.48], [3.109, 8.806, 12.032], [3.497, 4.104, 9.96], [9.48, 6.137, 7.102], [2.029, -0.042, 14.601], [8.721, 3.647, 7.453], [3.735, 7.748, 5.47], [1.615, 9.052, 9.855], [0.486, 8.895, 5.846], [7.759, 3.492, 10.444], [7.995, 5.715, 11.777], [1.92, 6.02, 6.65], [4.563, 8.34, 8.284], [7.462, 2.276, 12.776], [1.916, 9.595, 5.401], [5.453, 7.678, 12.318], [0.292, 7.362, 5.276], [1.992, 6.008, 12.44], [7.047, 1.074, 16.394], [8.717, 0.44, 5.977], [3.476, 9.358, 5.851], [0.119, 4.393, 5.694], [10.071, 3.192, 6.688], [0.921, 3.03, 11.832], [9.642, 1.796, 5.976], [0.574, 0.648, 8.476], [1.015, 7.217, 11.751], [0.782, 9.826, 12.26], [0.847, 3.984, 14.855], [8.234, 5.179, 7.59], [8.943, 1.152, 10.779], [5.866, 0.78, 7.478], [5.937, 5.932, 21.975], [2.05, 6.245, 14.02], [4.189, 7.046, 21.684], [7.627, 4.536, 16.843], [5.936, 4.559, 23.448], [4.833, 3.352, 16.017], [0.69, 3.269, 23.076], [7.497, 7.417, 13.95], [2.439, 4.56, 23.446], [5.73, 0.578, 19.724], [7.689, 8.519, 23.071], [3.786, 0.241, 15.66], [0.691, 9.774, 21.489], [8.902, 8.59, 19.007], [4.377, 5.012, 19.182], [0.909, 2.933, 18.688], [2.437, 5.932, 21.973], [2.438, 9.809, 23.447], [9.438, 0.686, 21.971], [9.438, 4.562, 23.448], [2.439, 2.119, 23.502], [5.939, 7.369, 23.5], [9.782, 1.802, 18.238], [0.69, 4.523, 21.492], [0.322, 5.939, 15.375], [6.309, 8.47, 19.35], [5.744, 4.141, 17.645], [8.767, 3.573, 18.161], [2.591, 0.428, 19.804], [7.687, 4.524, 21.493], [7.689, 3.268, 23.075], [1.162, 7.627, 16.387], [9.439, 2.121, 23.5], [2.438, 7.368, 23.498], [4.189, 1.797, 21.685], [9.439, 7.372, 23.499], [6.062, 5.814, 19.908], [9.506, 5.968, 19.835], [3.813, 9.768, 17.634], [7.687, 9.773, 21.487], [3.023, 1.852, 16.796], [9.374, 0.616, 19.88], [4.233, 6.893, 18.236], [0.26, 10.482, 17.647], [7.688, 7.048, 21.684], [2.407, 5.463, 19.775], [7.715, 6.386, 17.447], [7.558, 10.072, 19.415], [7.452, 2.547, 15.828], [0.766, 5.146, 17.291], [1.561, 3.322, 16.634], [5.938, 0.683, 21.975], [2.354, 8.127, 19.685], [3.279, 4.527, 16.273], [9.438, 9.812, 23.441], [0.69, 8.519, 23.072], [4.188, 9.77, 21.49], [0.69, 1.8, 21.684], [7.719, 6.917, 19.284], [0.603, 4.828, 19.312], [4.189, 4.521, 21.49], [5.939, 2.119, 23.501], [5.939, 9.81, 23.446], [4.189, 8.516, 23.074], [10.076, 0.683, 14.049], [7.688, 1.8, 21.684], [2.438, 0.683, 21.976], [4.117, 8.694, 19.367], [0.688, 7.049, 21.683], [4.001, 1.266, 18.746], [9.438, 5.934, 21.976], [4.189, 3.268, 23.073], [1.38, 4.553, 12.034], [4.572, 1.732, 14.506], [10.088, 7.49, 14.343], [7.933, 0.735, 17.726], [9.124, 7.49, 12.505], [3.377, 6.107, 11.603], [7.444, 10.419, 15.351], [6.272, 5.828, 13.29], [-0.116, 2.144, 16.343], [9.37, 2.815, 14.564], [3.385, 7.203, 16.157], [4.629, 9.046, 15.043], [5.478, 1.241, 16.854], [8.962, 4.926, 15.304], [6.46, 9.238, 13.762], [0.632, 9.276, 19.38], [5.959, 4.717, 15.108], [10.076, 9.44, 15.825], [5.285, 1.909, 12.391], [3.788, 3.142, 19.004]]}, "run_times": ["melt and quench of 2 cells with the learned potential PET-MAD, 64 runs (164 atoms): 2,254 to 5,238 s each on 4 vCPUs (AMD EPYC, Intel Xeon).", "r²SCAN relaxation, 128 runs (164 atoms): 128 to 759 s each on 16 vCPUs (AMD EPYC, Intel Xeon).", "HSE06 single point, 4 runs (164 atoms): 476 to 512 s each on 16 vCPUs (AMD EPYC)."]}